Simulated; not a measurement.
{"series": "Exchange of hydroxide, oxide or water for C₂H₄O₂, to give Si(IV) with n × acetate, at a net charge of −2", "what_changes": "the number of ligands, n", "about": "These values are gathered from the members' own records, and the series may have further members that aren't given here. A pair of members is compared in the methods that have both. The methods disagree on it if two put it in opposite orders, each by more than any stated margin, and it's otherwise too close to tell if one is within that margin. Signs are counted likewise. A percentage is null where the mean size is within the margin. Agreement between methods doesn't show that they're right.", "quantities": [{"quantity": "log₁₀ K of exchange, with 12 outer waters", "methods_and_checks": ["Single points in def2-TZVPD and SMD water, with any CCSD(T) in a local approximation (DLPNO) and near its basis limit, on B3LYP-D4's structures and vibrations of the lowest forms that a learned potential proposed, at 25 °C. Any CCSD(T) has ωB97M-V's outer waters. All methods share their arrangements, which scatter by about 6 kJ/mol a solute, so small differences between members may be chance. We found too few measured constants of this sort to check it. As a rough guide, this is the check of our binding constants. Against 553 binding constants that were measured, or follow from measured constants, ωB97M-V's values with 12 outer waters were 2.5 powers of ten off on average (50% of their mean size), with a mean error of +1.8."], "members": [{"member": "n = 1", "note": "[SiO₂(OH)₂]²⁻ + C₂H₄O₂ ⇌ [SiO₂(C₂H₃O₂)(OH)]²⁻ + H₂O.", "ωB97M-V": 0.1, "PBE0-D3(BJ)": -1.0, "r²SCAN-D4": -1.3, "CCSD(T)": -0.2}, {"member": "n = 2", "note": "[SiO₂(C₂H₃O₂)(OH)]²⁻ + C₂H₄O₂ + H₂O ⇌ [Si(C₂H₃O₂)₂(OH)₄]²⁻.", "ωB97M-V": -1.8, "PBE0-D3(BJ)": -5.8, "r²SCAN-D4": -4.3, "CCSD(T)": -2.7}], "agreement": {"margin": 0.5, "all methods": {"on_each_member's_sign": {"agree": 1, "disagree": 0, "too_close_to_tell": 1}, "on_each_pair's_order": {"agree": 1, "disagree": 0}}, "PBE0-D3(BJ) against ωB97M-V": {"on_each_member's_sign": {"agree": 1, "disagree": 0, "too_close_to_tell": 1}, "on_each_pair's_order": {"agree": 1, "disagree": 0}, "mean_difference": -2.55, "mean_absolute_difference_as_percent_of_the_mean_size": 268.4, "mean_absolute_difference_in_changes_between_members_as_percent_of_their_mean_size": 152.6}, "r²SCAN-D4 against ωB97M-V": {"on_each_member's_sign": {"agree": 1, "disagree": 0, "too_close_to_tell": 1}, "on_each_pair's_order": {"agree": 1, "disagree": 0}, "mean_difference": -1.95, "mean_absolute_difference_as_percent_of_the_mean_size": 205.3, "mean_absolute_difference_in_changes_between_members_as_percent_of_their_mean_size": 57.9}, "CCSD(T) against ωB97M-V": {"on_each_member's_sign": {"agree": 1, "disagree": 0, "too_close_to_tell": 1}, "on_each_pair's_order": {"agree": 1, "disagree": 0}, "mean_difference": -0.6, "mean_absolute_difference_as_percent_of_the_mean_size": 63.2, "mean_absolute_difference_in_changes_between_members_as_percent_of_their_mean_size": 31.6}}}, {"quantity": "log₁₀ K of exchange, with no outer waters", "methods_and_checks": ["Single points in def2-TZVPD and SMD water, with any CCSD(T) in a local approximation (DLPNO) and near its basis limit, on B3LYP-D4's structures and vibrations of the lowest forms that a learned potential proposed, at 25 °C. Each species' form was chosen by ωB97M-V, allowing for outer waters, and so needn't be its lowest without them, or in another method. We found too few measured constants of this sort to check it. As a rough guide, this is the check of our binding constants. Against 553 binding constants that were measured, or follow from measured constants, ωB97M-V's values with no outer waters were 9.3 powers of ten off on average (185% of their mean size), with a mean error of +9.3."], "members": [{"member": "n = 1", "note": "[SiO₂(OH)₂]²⁻ + C₂H₄O₂ ⇌ [SiO₂(C₂H₃O₂)(OH)]²⁻ + H₂O.", "ωB97M-V": 0.1, "PBE0-D3(BJ)": 0.2, "r²SCAN-D4": 0.2, "LC-ωPBE-D3(BJ)": 0.2, "CCSD(T)": -0.2}, {"member": "n = 2", "note": "[SiO₂(C₂H₃O₂)(OH)]²⁻ + C₂H₄O₂ + H₂O ⇌ [Si(C₂H₃O₂)₂(OH)₄]²⁻.", "ωB97M-V": 4.3, "PBE0-D3(BJ)": 3.3, "r²SCAN-D4": 5.2, "LC-ωPBE-D3(BJ)": 3.3, "CCSD(T)": 3.3}], "agreement": {"margin": 0.5, "all methods": {"on_each_member's_sign": {"agree": 1, "disagree": 0, "too_close_to_tell": 1}, "on_each_pair's_order": {"agree": 1, "disagree": 0}}, "PBE0-D3(BJ) against ωB97M-V": {"on_each_member's_sign": {"agree": 1, "disagree": 0, "too_close_to_tell": 1}, "on_each_pair's_order": {"agree": 1, "disagree": 0}, "mean_difference": -0.45, "mean_absolute_difference_as_percent_of_the_mean_size": 25.0, "mean_absolute_difference_in_changes_between_members_as_percent_of_their_mean_size": 26.2}, "r²SCAN-D4 against ωB97M-V": {"on_each_member's_sign": {"agree": 1, "disagree": 0, "too_close_to_tell": 1}, "on_each_pair's_order": {"agree": 1, "disagree": 0}, "mean_difference": 0.5, "mean_absolute_difference_as_percent_of_the_mean_size": 22.7, "mean_absolute_difference_in_changes_between_members_as_percent_of_their_mean_size": 19.0}, "LC-ωPBE-D3(BJ) against ωB97M-V": {"on_each_member's_sign": {"agree": 1, "disagree": 0, "too_close_to_tell": 1}, "on_each_pair's_order": {"agree": 1, "disagree": 0}, "mean_difference": -0.45, "mean_absolute_difference_as_percent_of_the_mean_size": 25.0, "mean_absolute_difference_in_changes_between_members_as_percent_of_their_mean_size": 26.2}, "CCSD(T) against ωB97M-V": {"on_each_member's_sign": {"agree": 1, "disagree": 0, "too_close_to_tell": 1}, "on_each_pair's_order": {"agree": 1, "disagree": 0}, "mean_difference": -0.65, "mean_absolute_difference_as_percent_of_the_mean_size": 29.5, "mean_absolute_difference_in_changes_between_members_as_percent_of_their_mean_size": 16.7}}}, {"quantity": "the product's shortest bond from the centre to that ligand, in Å", "methods_and_checks": ["B3LYP-D4 in C-PCM water, with no outer waters. Each species' form was chosen by ωB97M-V, allowing for outer waters, and so needn't be its lowest without them, or in another method."], "members": [{"member": "n = 1", "note": "In [SiO₂(C₂H₃O₂)(OH)]²⁻.", "B3LYP-D4": 1.784}, {"member": "n = 2", "note": "In [Si(C₂H₃O₂)₂(OH)₄]²⁻.", "B3LYP-D4": 1.996}]}]}